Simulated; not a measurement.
{"formula": "Zn2Cr2O7", "space_group": "C2/c", "property": "phonon spectrum", "method": {"name": "harmonic phonons by finite displacements in r²SCAN+U", "program": "The DFT code for the forces and phonopy 4.13 for the interpolation, with our own scripts for the force constants and sums", "known_error": "In our tests on crystals that r²SCAN makes magnetic metals, the highest optical frequency at Γ, without any longitudinal shift, was typically 4% from the measured one and at worst 19% (12 crystals), but it gave a stable ferromagnet (hcp Co) a large imaginary mode in two programs."}, "notes": ["The force constants are from frozen waves at 6 distinct wavevectors, on a superlattice that is at least 10 Å across. The softest waves were calculated again with more k-points.", "The electrons are smeared by 0.15 eV, which weakens any anomaly that comes from the Fermi surface.", "The sums over the modes are given whether or not the crystal survives to each temperature, and leave out anharmonicity, thermal expansion, the electrons' part and the spins' part.", "The k-points can move a metal's low modes far: in our tests a denser mesh raised one by half in one metal, and made a large imaginary one real in another.", "The spectrum is that of this magnetic state, and weak moments that the real metal lacks could hide an instability.", "An instability that the Fermi surface causes between the calculated wavevectors could be missed, as could a weak one to a uniform strain.", "The Debye temperature is that of a Debye spectrum with the same mean frequency, and can lie far from the usual one, which rests on the sound waves.", "Wavevectors q are in the reciprocal axes of the conventional cell. After ≡ comes the shortest equivalent one.", "The remaining notes are on the crystal's structure and ground state.", "r²SCAN+U can choose the wrong magnetic order, or give one to a crystal that really has none."], "caution": "Some of these results are doubtful; see the notes after them.", "structure": {"cell": {"a": 7.151, "b": 8.328, "c": 9.899, "beta": 109.38}, "sites": [["Zn", "8f", 0.044, 0.1786, 0.484], ["Cr", "8f", 0.2079, 0.5026, 0.7041], ["O", "4e", 0, 0.5419, 0.25], ["O", "8f", 0.0989, 0.0143, 0.6382], ["O", "8f", 0.1669, 0.3311, 0.1091], ["O", "8f", 0.2382, 0.3431, 0.6049]], "relaxed_in": "r²SCAN+U (U = 1 eV on Cr)", "starting_structure": "a calculated one from the Alexandria database"}, "values": {"has_imaginary_modes": false, "highest_frequency_cm-1": 943, "optical_frequencies_at_gamma_cm-1": [78, 79, 80, 82, 99, 101, 107, 118, 123, 127, 136, 144, 154, 163, 163, 168, 180, 186, 194, 207, 209, 224, 229, 232, 257, 266, 271, 290, 295, 303, 307, 329, 332, 332, 340, 342, 349, 355, 366, 380, 384, 384, 397, 426, 428, 435, 440, 485, 497, 501, 577, 688, 714, 735, 776, 778, 808, 847, 848, 866, 872, 896, 943], "frequencies_at_zone_boundary_cm-1": {"q = (0, 0, 1/2)": [49, 49, 57, 57, 82, 82, 89, 89, 108, 108, 121, 121, 128, 128, 139, 139, 161, 161, 162, 162, 186, 186, 222, 222, 244, 244, 259, 259, 269, 269, 290, 290, 302, 302, 323, 323, 336, 336, 352, 352, 362, 362, 379, 379, 404, 404, 428, 428, 441, 441, 488, 488, 522, 522, 729, 729, 738, 738, 801, 801, 845, 845, 872, 872, 923, 923], "q = (1/2, 1/2, 1/2)": [51, 63, 66, 78, 85, 92, 95, 96, 108, 115, 117, 121, 128, 133, 137, 146, 150, 156, 162, 177, 196, 198, 218, 226, 231, 235, 248, 253, 262, 271, 292, 293, 300, 303, 321, 322, 340, 342, 343, 349, 359, 359, 370, 386, 390, 403, 413, 426, 450, 460, 480, 486, 585, 592, 694, 730, 741, 767, 779, 817, 826, 829, 886, 898, 917, 921], "q = (1/2, 1/2, 0)": [52, 54, 71, 74, 78, 93, 95, 101, 106, 107, 113, 118, 123, 135, 144, 153, 156, 166, 170, 187, 192, 208, 216, 218, 223, 228, 237, 241, 255, 262, 298, 298, 305, 313, 326, 330, 332, 340, 347, 355, 358, 359, 373, 375, 392, 402, 410, 428, 442, 464, 482, 484, 562, 612, 698, 718, 738, 777, 780, 821, 828, 830, 880, 900, 916, 920], "q = (1, 0, 0) ≡ (0, 1, 0)": [60, 63, 85, 86, 89, 93, 103, 103, 113, 117, 118, 119, 121, 126, 148, 154, 157, 159, 170, 172, 194, 194, 205, 216, 234, 244, 260, 261, 277, 278, 292, 305, 308, 308, 315, 318, 340, 347, 358, 360, 360, 371, 383, 388, 404, 405, 423, 431, 433, 447, 481, 492, 561, 573, 712, 736, 737, 750, 796, 806, 826, 833, 861, 908, 911, 937], "q = (1, 0, 1/2) ≡ (0, 1, 1/2)": [68, 68, 78, 78, 91, 91, 115, 115, 116, 116, 123, 123, 130, 130, 147, 147, 156, 156, 178, 178, 183, 183, 220, 220, 239, 239, 255, 255, 265, 265, 299, 299, 314, 314, 327, 327, 337, 337, 351, 351, 367, 367, 385, 385, 411, 411, 430, 430, 438, 438, 486, 486, 571, 571, 704, 704, 758, 758, 813, 813, 820, 820, 880, 880, 929, 929]}, "dispersion_cm-1": {"(ζ, 0, 0)": {"ζ = 0": [0, 0, 0, 78, 79, 80, 82, 99, 101, 107, 118, 123, 127, 136, 144, 153, 163, 163, 168, 180, 186, 194, 207, 209, 224, 229, 232, 257, 266, 271, 290, 295, 303, 307, 329, 332, 332, 340, 342, 349, 355, 366, 380, 384, 384, 397, 426, 428, 435, 440, 485, 497, 501, 577, 688, 714, 735, 776, 778, 808, 847, 848, 866, 872, 896, 943], "ζ = 1/2*": [6, 66, 70, 77, 80, 82, 91, 94, 103, 111, 112, 128, 128, 129, 143, 145, 149, 157, 171, 179, 187, 195, 215, 224, 231, 240, 247, 251, 265, 265, 291, 294, 314, 319, 322, 325, 332, 344, 344, 357, 359, 364, 365, 386, 390, 401, 411, 434, 441, 456, 481, 482, 557, 608, 702, 705, 749, 778, 792, 793, 826, 850, 884, 893, 911, 925], "ζ = 1": [60, 63, 85, 86, 89, 93, 103, 103, 113, 117, 118, 119, 121, 126, 148, 154, 157, 159, 170, 172, 194, 194, 205, 216, 234, 244, 260, 261, 277, 278, 292, 305, 308, 308, 315, 318, 340, 347, 358, 360, 360, 371, 383, 388, 404, 405, 423, 431, 433, 447, 481, 492, 561, 573, 712, 736, 737, 750, 796, 806, 826, 833, 861, 908, 911, 937]}, "(0, ζ, 0)": {"ζ = 0": [0, 0, 0, 78, 79, 80, 82, 99, 101, 107, 118, 123, 127, 136, 144, 153, 163, 163, 168, 180, 186, 194, 207, 209, 224, 229, 232, 257, 266, 271, 290, 295, 303, 307, 329, 332, 332, 340, 342, 349, 355, 366, 380, 384, 384, 397, 426, 428, 435, 440, 485, 497, 501, 577, 688, 714, 735, 776, 778, 808, 847, 848, 866, 872, 896, 943], "ζ = 1/2*": [52, 54, 60, 67, 78, 84, 101, 103, 118, 119, 122, 129, 133, 138, 143, 143, 152, 157, 172, 175, 192, 194, 202, 222, 234, 245, 248, 264, 269, 271, 279, 294, 305, 313, 318, 319, 333, 335, 347, 356, 358, 367, 380, 386, 390, 416, 420, 430, 438, 443, 492, 496, 511, 592, 703, 711, 734, 775, 786, 814, 820, 832, 872, 890, 920, 930], "ζ = 1": [60, 63, 85, 86, 89, 93, 103, 103, 113, 117, 118, 119, 121, 126, 148, 154, 157, 159, 170, 172, 194, 194, 205, 216, 234, 244, 260, 261, 277, 278, 292, 305, 308, 308, 315, 318, 340, 347, 358, 360, 360, 371, 383, 388, 404, 405, 423, 431, 433, 447, 481, 492, 561, 573, 712, 736, 737, 750, 796, 806, 826, 833, 861, 908, 911, 937]}, "(0, 0, ζ)": {"ζ = 0": [0, 0, 0, 78, 79, 80, 82, 99, 101, 107, 118, 123, 127, 136, 144, 153, 163, 163, 168, 180, 186, 194, 207, 209, 224, 229, 232, 257, 266, 271, 290, 295, 303, 307, 329, 332, 332, 340, 342, 349, 355, 366, 380, 384, 384, 397, 426, 428, 435, 440, 485, 497, 501, 577, 688, 714, 735, 776, 778, 808, 847, 848, 866, 872, 896, 943], "ζ = 1/4*": [25, 30, 52, 69, 76, 80, 85, 95, 102, 108, 118, 123, 128, 134, 141, 152, 154, 164, 167, 174, 179, 191, 211, 222, 233, 239, 243, 261, 270, 273, 277, 297, 305, 307, 323, 327, 333, 338, 347, 351, 358, 366, 379, 379, 394, 404, 426, 431, 432, 442, 481, 498, 505, 556, 704, 721, 737, 758, 791, 807, 846, 846, 868, 873, 904, 938], "ζ = 1/2": [49, 49, 57, 57, 82, 82, 89, 89, 108, 108, 121, 121, 128, 128, 139, 139, 161, 161, 162, 162, 186, 186, 222, 222, 244, 244, 259, 259, 269, 269, 290, 290, 302, 302, 323, 323, 336, 336, 352, 352, 362, 362, 379, 379, 404, 404, 428, 428, 441, 441, 488, 488, 522, 522, 729, 729, 738, 738, 801, 801, 845, 845, 872, 872, 923, 923]}}, "density_of_states": {"bin_width_cm-1": 50, "percent_of_modes": [1, 9, 13, 9, 8, 7, 11, 9, 7, 4, 1, 2, 0, 1, 4, 3, 5, 3, 3]}, "mean_frequency_cm-1": 360, "mean_frequency_by_element_cm-1": {"Zn": 170, "Cr": 382, "O": 408}, "debye_temperature_of_the_mean_frequency_K": 691, "widest_gap_cm-1": 42, "branch_groups": [{"branches": 54, "range_cm-1": [0, 646], "kinetic_energy_percent": {"O": 61, "Zn": 22, "Cr": 17}}, {"branches": 8, "range_cm-1": [688, 855], "kinetic_energy_percent": {"O": 77, "Cr": 23}}, {"branches": 4, "range_cm-1": [861, 943], "kinetic_energy_percent": {"O": 75, "Cr": 25}}], "zero_point_energy_meV_per_atom": 67.0, "vibrational_free_energy_meV_per_atom": {"50 K": 67, "100 K": 65, "200 K": 54, "298 K": 35, "600 K": -58, "1000 K": -235}, "vibrational_entropy_J_per_K_mol_atoms": {"50 K": 2.0, "100 K": 6.2, "200 K": 14.6, "298 K": 21.6, "600 K": 36.4, "1000 K": 48.5}, "isochoric_heat_capacity_J_per_K_mol_atoms": {"50 K": 3.8, "100 K": 8.9, "200 K": 15.5, "298 K": 19.0, "600 K": 22.9, "1000 K": 24.2}, "isochoric_specific_heat_at_298_K_J_per_g_K": 0.602, "mean_on_site_force_constant_N_per_m": {"Zn": 144, "Cr": 678, "O": 215}, "rms_displacement_along_one_axis_at_298_K_Å": null, "rms_displacement_along_one_axis_at_0_K_Å": null, "rms_displacement_by_axis_at_298_K_Å": null}, "ground_state": {"method": "r²SCAN+U", "program": "dft", "energy_above_hull_meV_per_atom": 108, "magnetic_order": "ferromagnetic"}, "notes_on_the_results": {"notes": ["No mode is imaginary at the wavevectors that were calculated. Between them the interpolation dips to 29i cm⁻¹ in a few modes, which is probably its own error. Calculated directly at q = (2/5, 0, 1/5), where it gave 28i, the lowest mode is 35 cm⁻¹. The interpolation dips at q = (1/4, 0, −1/8) too, where there is no direct result.", "The zone's boundary is listed only where a wave doubles the cell. The softest mode there has 37% of its kinetic energy on Zn, 32% on Cr and 31% on O, and moves the atoms mostly along a.", "The displacements are unsettled and may be far off, and the sums at 50 to 200 K are less sure than the rest, since they rest on the longest waves, which the interpolation makes too soft.", "It's calculated as a metal, without LO–TO splitting, so if the real crystal has a gap, the top of each band of modes may be too low.", "The forces are those of its calculated ferromagnetic order at 0 K.", "The dispersion's lines are in the reciprocal axes of the conventional cell, and run from Γ up to the wave that doubles the primitive cell. A point with * is interpolated, which is least sure for the lowest branches, and can make a real mode imaginary. Here the interpolation may well make the lowest modes too soft.", "The remaining notes are on the crystal's structure and ground state.", "The crystal comes out as a metal with its U, which suits insulators: a U favours moments, and an order of charges or orbitals that would open a gap can be missed."]}, "run_times": {"this_property": ["r²SCAN+U single point, 204 runs (spin-polarised): from 43 s (22 atoms, 192 k-points) to 12 min (110 atoms, 30 k-points) on 16 vCPUs, summing to 13 h.", "phonopy, phonon spectrum and thermal properties from given force constants (22 atoms): 3 s on 4 vCPUs (Intel Xeon).", "phonopy, phonon density of states from given force constants (22 atoms): 3 s on 4 vCPUs (Intel Xeon).", "phonopy, phonon dispersion from given force constants (22 atoms): 3 s on 4 vCPUs (Intel Xeon).", "Together these used 204 vCPU-hours."]}}